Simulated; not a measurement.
{"title": "Dissociative adsorption, on bare Mo(110): Mo(CO)₆ dissociates at its bond to CO", "sort": "dissociative adsorption", "process": "Steps of this sort occur in chemical vapour and atomic layer deposition. These molecules and this surface are one of many combinations that were calculated for comparison, and need not be a working process.", "equation": "Mo(CO)₆ → Mo(CO)₅* + CO*", "notation": "A star marks what is bound to the surface. CO is carbonyl.", "surface": "bare Mo(110)", "molecules": ["Mo(CO)₆, hexacarbonylmolybdenum"], "series": [{"series": "on several surfaces: Mo(CO)₆ dissociates at its bond to CO", "what_changes": "the surface", "here": "bare Mo(110)"}, {"series": "on bare Mo(110): M(CO)₆ dissociates at its bond to CO", "what_changes": "the central atom M", "here": "Mo"}, {"series": "on bare Mo(110): MoL₆ dissociates at its bond to L", "what_changes": "the ligand L", "here": "CO"}], "method": {"slab": "The slab was cut from the bulk crystal, with 4 atomic layers. The lowest 2 are held at the bulk's places. The cell has r²SCAN+rVV10's own lattice constants. For this record DFT relaxed all but the 32 held atoms of the slab's 64 (Mo₆₄), in a periodic cell of 10.89 by 10.89 Å at 109° (1.12 nm²) that is 27.5 Å high.", "dft": "Plane-wave PAW DFT in our DFT code, with a cutoff of 540 eV (around which the plane waves fade out), a 3×3 mesh of k-points centred on Γ, Gaussian smearing of 0.2 eV and a dipole correction. Each gas is one molecule in a box, at the same cutoff. Structures were converged on r²SCAN+rVV10's own forces, to 0.03 eV/Å unless a doubt says otherwise, by our optimiser, in which a learned potential only chooses the next point. Each energy is then a single point with a search for lower electronic states, magnetic ones included. The values in rev-vdW-DF2 and RPBE are such single points on r²SCAN+rVV10's structures, and not those methods' own minima or saddles. RPBE has no dispersion term, so can put a state that dispersion binds, as it does a large adsorbed molecule, far too high.", "search": "Paths were searched with the potential PET-MAD (PET-MAD-S 1.6, learned from r²SCAN without spin), with D3(BJ) added. From 6 choices of reacting atoms it relaxed 224 poses with the bonds half made, tried to climb from 32 of them to saddles, and drove the bonds from 20 other starts, and found 11 paths, repeats included. The choices were of these sorts: over one Mo atom; with the molecule's Mo brought to a Mo atom bonded to ten Mo, and its C to a Mo atom bonded to ten Mo; with only the ligand brought to a Mo atom bonded to ten Mo. A second learned potential made 183 further searches for saddles and relaxed 200 poses of the adsorbed gas. 6 of the lowest paths were then tried in DFT. The record gives one that runs downhill from the gas if there is one, and otherwise the lowest, preferring those without side reactions. Each saddle has a negative curvature in DFT, and was followed down on both sides. A lower path, or another reaction altogether, may exist. Any barrier between the gas and the path's start wasn't searched for in DFT.", "zero_point_terms": "They are harmonic, from the vibrations of 14 atoms at and around the reacting bonds, with all the others held. Each is for r²SCAN+rVV10's own states, and needn't suit a method whose value is between others.", "warnings": "The optimiser's points go through the program's interface for dynamics, which can warn of a trajectory's energy whenever the search jumps to an unrelated structure. A real change of electronic state at a given structure shows against its single point, and is then listed as a doubt."}, "known_errors": ["This sort of step missed our check against measurements. Against 10 barriers from the gas to the dissociation of H₂, CH₄ and NH₃ on elemental metals, derived from experiments, r²SCAN+rVV10 was off by 0.34 eV on average (55% of their mean size), and too low in 9. Of 24 differences over 0.3 eV between those cases, r²SCAN+rVV10 had the right sign in 24, and was off by 0.26 eV (35%) on average. Most of the references are for a rigid face, where ours relaxes. That of H₂ on Ru is on the way in from the gas, where ours is a later saddle. No precursor was checked.", "In 97 random steps of this kind, searched with one potential, a second search with twice the tries found a path more than 0.1 eV lower, or one with no barrier, in 16, where barriers averaged 0.9 eV. Three slower ones hadn't ended, and neither search can find a mechanism that wasn't among its routes.", "On our structures, mostly of non-metals, VASP's single points repeated 133 of r²SCAN+rVV10's barriers to 0.008 eV on average (1% of their mean size), and 159 reaction energies to 0.012 eV (1%). A finer k-mesh moved such values by under 0.01 eV on average (under 1%), and by 0.17 eV at most.", "Energies are electronic ones, extrapolated to no smearing, with no zero-point, thermal or entropy terms and no spin–orbit coupling. They hold for this slab and coverage, and the slab's size wasn't varied for this case."], "doubts": ["Some of these results are doubtful; see the notes after them."], "reacting_bonds": {"site_and_mechanism": "over one Mo atom", "bonds_to_break": ["Mo65–C66"], "pairs_that_the_search_drew_together": ["Mo65–Mo52", "C66–Mo52"]}, "outcome": "One saddle was found on the path.", "values": [{"quantity": "barrier, for a later part of the step", "definition": "The energy of the saddle less that of the path's start.", "eV": {"r²SCAN+rVV10": 0.03, "rev-vdW-DF2": 0.05, "RPBE": 0.01}, "agreement": "The slab's 2 methods with dispersion span 0.02 eV.", "zero_point_term_to_add_eV": {"r²SCAN+rVV10": -0.01}}, {"quantity": "saddle's energy from the gas, for a later part of the step", "definition": "The energy of the saddle less that of the reactants apart. It's negative where the saddle lies below the gas's level.", "eV": {"r²SCAN+rVV10": -5.32, "rev-vdW-DF2": -4.72, "RPBE": -2.2}, "agreement": "The slab's 2 methods with dispersion agree on the sign, and span 0.60 eV, or 11% of r²SCAN+rVV10's value. RPBE, without dispersion, has the same sign as r²SCAN+rVV10.", "zero_point_term_to_add_eV": {"r²SCAN+rVV10": -0.11}}, {"quantity": "reverse barrier, for a part of the step", "definition": "The energy of the saddle less that of the path's end.", "eV": {"r²SCAN+rVV10": 0.45, "rev-vdW-DF2": 0.37, "RPBE": 0.26}, "agreement": "The slab's 2 methods with dispersion span 0.08 eV, or 18% of r²SCAN+rVV10's value.", "zero_point_term_to_add_eV": {"r²SCAN+rVV10": -0.01}}, {"quantity": "reaction energy", "definition": "The energy of the path's end less that of the reactants apart. It's negative where the step releases energy. The product is the minimum in which this path ends, and may not be the lowest.", "eV": {"r²SCAN+rVV10": -5.77, "rev-vdW-DF2": -5.09, "RPBE": -2.46}, "agreement": "The slab's 2 methods with dispersion agree on the sign, and span 0.68 eV, or 12% of r²SCAN+rVV10's value. RPBE, without dispersion, has the same sign as r²SCAN+rVV10.", "zero_point_term_to_add_eV": {"r²SCAN+rVV10": -0.1}}, {"quantity": "reaction energy to the lowest product found", "definition": "The same equation's energy, to the lowest product of a separate search over sites and conformers, which a learned potential proposed and DFT relaxed. No path to that product was calculated. This case's series take this value. Its route or site, before it relaxed: with only the ligand brought to a Mo atom bonded to ten Mo. In it C66 is bonded to O67, Mo56, Mo51 and Mo52.", "eV": {"r²SCAN+rVV10": -6.45, "rev-vdW-DF2": -5.68, "RPBE": -2.81}, "agreement": "The slab's 2 methods with dispersion agree on the sign, and span 0.77 eV, or 12% of r²SCAN+rVV10's value. RPBE, without dispersion, has the same sign as r²SCAN+rVV10."}], "rate_constants": {"about": "log₁₀ of rates in s⁻¹ over one saddle at one site, by harmonic transition-state theory. Each takes its method's energies, and r²SCAN+rVV10's quantum vibrations of the atoms that the zero-point terms cover, with those under 50 cm⁻¹ raised to that. The spread is that of the methods with dispersion. It isn't the whole error, since tunnelling, other paths, anharmonic motion and the other atoms' entropy are left out. None is given where a barrier is too low for the theory, or from a molecule that the method binds by under 3kT. They haven't been checked against measurements, and aren't rates of growth or etching.", "tables": [{"of": "Backwards from the path's end over the saddle. That saddle is only a later part's, and an earlier one may lie higher.", "rates": [{"celsius": 100, "log10_per_second": {"r²SCAN+rVV10": 6.7, "rev-vdW-DF2": 7.7, "RPBE": 9.3}, "spread_in_decades": 1.0}, {"celsius": 200, "log10_per_second": {"r²SCAN+rVV10": 8.0, "rev-vdW-DF2": 8.8, "RPBE": 10.0}, "spread_in_decades": 0.8}, {"celsius": 300, "log10_per_second": {"r²SCAN+rVV10": 8.8, "rev-vdW-DF2": 9.5, "RPBE": 10.5}, "spread_in_decades": 0.7}, {"celsius": 400, "log10_per_second": {"r²SCAN+rVV10": 9.4, "rev-vdW-DF2": 10.0, "RPBE": 10.9}, "spread_in_decades": 0.6}]}]}, "states": {"about": "All of these are r²SCAN+rVV10's, unless a key names another method. An atom's number is its place in the cell, and a bonded neighbour is any atom within about 1.3 times the sum of the covalent radii, which at a saddle can be a mere contact. Energies count from the surface before the step, with any arriving gas far away. An imaginary wavenumber is from DFT's curvature along a direction that the optimiser's model gave, so its size is a lower limit. Stiff vibrations are the harmonic ones above 1300 cm⁻¹, of the atoms around the reacting bonds alone. Where a molecule has no bound empty level, its LUMO is a state of its box. A d band's centre is taken from 10 eV below the Fermi level to 5 eV above. The dipole is the whole cell's, and is positive where its positive end is on top.", "in_order": [{"state": "the surface before the step", "is": "a minimum", "bonded_neighbours_Å": {"Mo52": "10 Mo at 2.65 to 3.14"}, "bader_charges_e": {"Mo52": -0.07}, "work_function_eV": 4.74, "d_band_centres_from_the_fermi_level_eV": {"Mo52": -0.34}, "dipole_e_Å": 0.08}, {"state": "the arriving gas", "is": "a molecule of MoC₆O₆", "lengths_Å": {"Mo65–C66": 2.05}, "stiff_vibrations_per_cm": [2042, 2042, 2043, 2068, 2069, 2165], "bonded_neighbours_Å": {"Mo65": "C74 2.05, C66 2.05, C72 2.05, C70 2.05, C68 2.05, C76 2.05", "C66": "O67 1.14, Mo65 2.05"}, "bader_charges_e": {"Mo65": 1.45, "C66": 0.93}, "homo_lumo_gap_eV": {"r²SCAN+rVV10": 3.91}}, {"state": "the path's start", "is": "a minimum", "energy_eV": -5.35, "lengths_Å": {"Mo65–C66": 2.51, "Mo65–Mo52": 2.7, "C66–Mo52": 2.21}, "stiff_vibrations_per_cm": [1375, 2035, 2050, 2089], "bonded_neighbours_Å": {"Mo52": "C66 2.21, C70 2.27, 11 Mo at 2.64 to 3.31", "Mo65": "C76 2.00, C74 2.03, C72 2.03, C68 2.26, C70 2.32, C66 2.51, Mo52 2.70, Mo63 2.97, Mo64 3.05, Mo51 3.34", "C66": "O67 1.36, Mo51 2.02, Mo52 2.21, Mo56 2.28, Mo65 2.51"}, "bader_charges_e": {"Mo52": 0.5, "Mo65": 1.24, "C66": -0.24, "sum over the atoms from the gas": -3.18}, "work_function_eV": 5.06, "dipole_e_Å": -0.15, "other_bonds_since_the_reactants": "Mo49–C70, Mo49–O71, Mo51–Mo65, Mo51–C66, Mo52–C70, Mo55–O67, Mo56–C66, Mo56–O67 and 8 more formed"}, {"state": "the saddle", "is": "a saddle", "energy_eV": -5.32, "lengths_Å": {"Mo65–C66": 2.81, "Mo65–Mo52": 2.71, "C66–Mo52": 2.39}, "imaginary_wavenumber_per_cm": 102, "stiff_vibrations_per_cm": [1372, 2034, 2046, 2085], "bonded_neighbours_Å": {"Mo52": "C70 2.29, C66 2.39, 11 Mo at 2.62 to 3.31", "Mo65": "C76 2.00, C74 2.04, C72 2.04, C68 2.21, C70 2.30, Mo52 2.71, Mo63 2.92, Mo64 3.01, Mo51 3.37", "C66": "O67 1.32, Mo51 1.99, Mo56 2.23, Mo52 2.39, Mo55 2.67"}, "bader_charges_e": {"Mo52": 0.44, "Mo65": 1.2, "C66": -0.11, "sum over the atoms from the gas": -3.15}, "work_function_eV": 5.08, "dipole_e_Å": -0.16, "other_bonds_since_the_reactants": "Mo49–C70, Mo49–O71, Mo51–Mo65, Mo51–C66, Mo52–C70, Mo55–C66, Mo55–O67, Mo56–C66 and 9 more formed"}, {"state": "the path's end", "is": "a minimum", "energy_eV": -5.77, "lengths_Å": {"Mo65–C66": 3.72, "Mo65–Mo52": 2.73, "C66–Mo52": 3.18}, "stiff_vibrations_per_cm": [1426, 2000, 2028, 2078], "bonded_neighbours_Å": {"Mo52": "C70 2.34, 11 Mo at 2.62 to 3.35", "Mo65": "C76 2.03, C72 2.04, C74 2.05, C68 2.19, C70 2.23, Mo52 2.73, Mo63 2.75, Mo64 2.85, Mo51 3.35", "C66": "O67 1.26, Mo51 1.95, Mo55 2.25, Mo56 2.34"}, "bader_charges_e": {"Mo52": 0.28, "Mo65": 1.14, "C66": 0.12, "sum over the atoms from the gas": -3.41}, "work_function_eV": 5.12, "dipole_e_Å": -0.19, "other_bonds_since_the_reactants": "Mo49–C70, Mo49–O71, Mo51–Mo65, Mo51–C66, Mo52–C70, Mo55–C66, Mo55–O67, Mo56–C66 and 10 more formed"}]}, "structures": {"about": "Positions in Å of the reacting groups and the atoms that hold them, with the vacuum along +z. The slab is periodic in its plane, so two bonded atoms may be printed a cell apart. The minima and saddles are r²SCAN+rVV10's.", "the path's start": "Mo49 3.71 5.16 12.62; Mo51 5.35 -0.07 12.62; Mo52 4.58 2.67 12.69; Mo55 8.19 0.06 12.74; Mo56 7.23 2.64 12.65; Mo59 -0.10 0.04 12.74; Mo60 -0.88 2.60 12.57; Mo61 0.94 5.17 12.73; Mo63 2.74 -0.08 12.57; Mo64 1.76 2.46 12.62; Mo65 3.55 1.55 14.92; C66 5.86 1.36 13.95; O67 7.15 1.39 14.37; C68 1.70 0.43 14.28; O69 0.61 0.07 14.79; C70 2.90 3.54 13.93; O71 2.52 4.78 14.34; C72 4.02 -0.14 15.95; O73 4.26 -1.08 16.55; C74 4.75 2.66 16.11; O75 5.41 3.30 16.78; C76 2.07 2.08 16.16; O77 1.23 2.39 16.86", "the saddle": "Mo49 3.72 5.14 12.62; Mo51 5.37 -0.07 12.62; Mo52 4.61 2.64 12.70; Mo55 8.18 0.07 12.73; Mo56 7.24 2.66 12.64; Mo59 -0.07 0.03 12.72; Mo60 -0.88 2.61 12.57; Mo61 0.95 5.17 12.73; Mo63 2.73 -0.08 12.59; Mo64 1.76 2.47 12.60; Mo65 3.48 1.54 14.90; C66 6.10 1.23 13.93; O67 7.30 1.43 14.44; C68 1.63 0.50 14.28; O69 0.54 0.15 14.79; C70 2.91 3.54 13.94; O71 2.53 4.77 14.35; C72 3.91 -0.16 15.93; O73 4.13 -1.11 16.54; C74 4.79 2.60 16.03; O75 5.50 3.23 16.67; C76 2.07 2.15 16.18; O77 1.25 2.50 16.88", "the path's end": "Mo49 3.70 5.16 12.61; Mo51 5.36 0.09 12.78; Mo52 4.56 2.69 12.69; Mo55 8.23 -0.06 12.58; Mo56 7.22 2.59 12.66; Mo59 0.05 -0.07 12.60; Mo60 -0.91 2.54 12.69; Mo61 0.93 5.19 12.72; Mo63 2.67 -0.08 12.69; Mo64 1.79 2.61 12.49; Mo65 3.17 1.63 14.79; C66 6.71 0.76 14.02; O67 7.74 1.28 14.51; C68 1.19 1.17 13.96; O69 -0.10 1.20 14.33; C70 2.87 3.68 13.97; O71 2.48 4.90 14.37; C72 3.50 -0.21 15.62; O73 3.70 -1.20 16.16; C74 4.82 2.31 15.77; O75 5.69 2.73 16.39; C76 2.03 2.28 16.33; O77 1.34 2.66 17.16"}, "notes_on_the_results": {"doubts": ["At the path's start Mo65–C66 parted already. No saddle was located for that, and one may lie higher."]}, "run_times": ["search for the step's paths with the learned potential PET-MAD and D3(BJ) (77 atoms): 2,375 s on 16 vCPUs (Intel Xeon).", "first guesses at the step's saddles with the learned potential PET-MAD and D3(BJ) (77 atoms): 342 s on 16 vCPUs (AMD EPYC).", "searches for saddles and their ends with a learned potential, and not DFT, 3 runs (77 atoms): 31 to 920 s each on one shared H100.", "turning groups about their bonds, with no energies: 2 s on 4 vCPUs (AMD EPYC).", "relaxations with a learned potential, and not DFT, 2 runs (77 atoms): 33 to 35 s each on one shared H100.", "checks of the proposed structures with the learned potential PET-MAD and D3(BJ), 2 runs (77 atoms): 20 to 106 s each on 8 vCPUs (AMD EPYC, Intel Xeon).", "r²SCAN+rVV10 relaxation in our DFT code, with the learned potential PET-MAD choosing the steps, 9 runs (64 to 77 atoms): 102 to 2,050 s each on 16 vCPUs (AMD EPYC).", "r²SCAN+rVV10 single point in our DFT code, with a search for lower electronic states, 12 runs (64 to 77 atoms): 618 to 1,101 s each on 16 vCPUs (AMD EPYC).", "r²SCAN+rVV10 relaxation of a molecule in our DFT code, with the learned potential PET-MAD choosing the steps (13 atoms): 100 s on 8 vCPUs (AMD EPYC).", "r²SCAN+rVV10 single point of a molecule in our DFT code, with a search for lower electronic states (13 atoms): 61 s on 8 vCPUs (AMD EPYC).", "r²SCAN+rVV10 search for saddles and their ends in our DFT code, with the learned potential PET-MAD choosing the steps (77 atoms): 6,947 s on 16 vCPUs (AMD EPYC).", "search for the lowest product with the learned potential PET-MAD and D3(BJ) (77 atoms): 331 s on 16 vCPUs (AMD EPYC).", "rev-vdW-DF2 single point in our DFT code, with a search for lower electronic states, 2 runs (64 to 77 atoms): 469 to 481 s each on 16 vCPUs (AMD EPYC).", "RPBE single point in our DFT code, with a search for lower electronic states, 2 runs (64 to 77 atoms): 405 to 419 s each on 16 vCPUs (AMD EPYC).", "rev-vdW-DF2 single point of a molecule in our DFT code, with a search for lower electronic states (13 atoms): 41 s on 8 vCPUs (AMD EPYC).", "RPBE single point of a molecule in our DFT code, with a search for lower electronic states (13 atoms): 23 s on 8 vCPUs (AMD EPYC).", "rev-vdW-DF2 single points on 3 structures in our DFT code, with a search for lower electronic states (77 atoms): 1,601 s on 16 vCPUs (AMD EPYC).", "RPBE single points on 3 structures in our DFT code, with a search for lower electronic states (77 atoms): 1,340 s on 16 vCPUs (AMD EPYC).", "r²SCAN+rVV10 force constants by finite differences in our DFT code, 4 runs (64 to 77 atoms): 321 to 4,752 s each on 16 vCPUs (AMD EPYC).", "r²SCAN+rVV10 force constants by finite differences in our DFT code (13 atoms): 613 s on 8 vCPUs (AMD EPYC)."]}